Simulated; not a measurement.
{"formula": "Pd12Au3Sb", "space_group": "P4/mmm", "property": "core-level shift in X-ray photoemission", "of": {"line": "Au 4f", "reference": "gold, in space group 225"}, "method": {"name": "r²SCAN without spin–orbit coupling, with a core electron lifted to the Fermi level on one atom in a supercell of 64 atoms, and the valence electrons relaxed (ΔSCF). Our own script subtracts the reference crystal's result", "program": "VASP 6.6.1", "known_error": "Our only tests on magnets were ten lines of Fe, Co, Ni, NiO, Co₃Sn₂S₂, CuBi₂O₄ and VN (to which r²SCAN gives moments), of which divalent Cu's lay 1.5 eV below the measured one, and the others from 0.7 below to 0.4 above, while in ionic oxides without moments most lines were about 1 eV too high."}, "notes": ["The sites of Au are numbered as the structure lists them, and a value without a site is the mean over its atoms.", "A positive shift is a higher binding energy than the reference's. The initial-state part is from the level's depth in the ground state, and the screening part is positive where the hole is screened less well than in the reference. Satellites, vibrations and surfaces are left out.", "The level's depth is from the crystal's own cell, and the screening part from two runs of the supercell with the same settings, with the hole and without. There the hole's atom is a species of its own, and the others may have softer PAW files.", "The reference was calculated at its measured structure."], "caution": "The crystal's structure or ground state is in some doubt; see the notes after the results.", "structure": {"cell": {"a": 4.007, "c": 15.634}, "sites": [["Pd", "1a", 0, 0, 0], ["Pd", "1b", 0, 0, 0.5], ["Pd", "2g", 0, 0, 0.2491], ["Pd", "4i", 0, 0.5, 0.1245], ["Pd", "4i", 0, 0.5, 0.376], ["Au", "1c", 0.5, 0.5, 0], ["Au", "2h", 0.5, 0.5, 0.2493], ["Sb", "1d", 0.5, 0.5, 0.5]], "relaxed_in": "r²SCAN", "starting_structure": "a calculated one from the Alexandria database"}, "values": {"binding_energy_from_the_fermi_level_eV": 83.37, "binding_energy_shift_eV": -0.63, "initial_state_part_eV": -0.56, "screening_part_eV": -0.07, "binding_energy_from_the_fermi_level_by_site_eV": {"Au1": 83.34, "Au2": 83.39}, "binding_energy_shift_by_site_eV": {"Au1": -0.66, "Au2": -0.61}, "initial_state_part_by_site_eV": {"Au1": -0.59, "Au2": -0.54}, "screening_part_by_site_eV": {"Au1": -0.07, "Au2": -0.07}, "counted_from": "the Fermi level", "reference_counted_from": "the Fermi level"}, "ground_state": {"method": "r²SCAN", "program": "our DFT code", "energy_above_hull_meV_per_atom": 17, "magnetic_order": "ferromagnetic", "kind_of_order_is_decided_in_this_method": false}, "notes_on_the_results": {"notes": ["The spins were started in the crystal's ferromagnetic order. The reference, gold, is calculated with no moments allowed, so any shift includes what the moments themselves do.", "The remaining notes are on the crystal's structure and ground state.", "The magnetic order is undecided, since the lowest states are too close to rank with confidence. DFT often gives a metal weak moments that the real one lacks, so this one's may not be real."]}, "run_times": {"this_property": ["VASP, r²SCAN ground state with its core levels, 2 runs: 14 s (1 atom, 23×23×23 k-mesh) and 14 min (16 atoms, 392 k-points, spin-polarised) on 16 vCPUs (AMD EPYC).", "VASP, r²SCAN ΔSCF core-level binding energy from a ground state and a core-hole run, 3 runs: from 2.1 min (27 atoms, 4×4×4 k-mesh) to 66 min (64 atoms, 32 k-points, spin-polarised) on 16 vCPUs, summing to 2.0 h.", "Together these used 36 vCPU-hours.", "Its runs, timed or not, include those on its reference."]}}